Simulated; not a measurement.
{"guest": "O", "face": "CoSi₂(110)", "about": "O in place of Co, from the face inwards. That bears on whether it gathers at the face of a growing film of CoSi2, or is buried in it. The face was cut from the crystal with a = 5.35 Å, with Co and Si outermost.", "method": "Plane-wave PAW DFT in VASP 6.6.1, with its usual datasets at 450 eV. rev-vdW-DF2 made the structures, from the proposals of the learned potential PET-MAD. RPBE, BEEF-vdW and r²SCAN+rVV10 are single points on those, with all lengths scaled to each one's own lattice. The face is an ideal one, in a small cell with no other defect, and energies are electronic unless they say otherwise. The slab is Co24Si48, 9.5 Å thick with its lowest 24 atoms held, in a cell of 0.81 nm² by 23 Å. Its k-mesh is 2×2 shifted for structures and 4×4 shifted for energies, which are extrapolated from a Gaussian smearing of 0.2 eV, and have a dipole correction. The slab's runs have no spin, and each state was tested for a magnet from one start in rev-vdW-DF2. Against rev-vdW-DF2's, lengths are +0.7% in RPBE, +0.2% in BEEF-vdW, -0.7% in r²SCAN+rVV10. The guest is counted from H2O less H2, in the gas, and the atom that it replaces from ferromagnetic solid Co, which needn't be in equilibrium with this compound.", "search": "One Co atom was replaced in each of 3 of its planes. At each site, PET-MAD relaxed 32 starts up to 1.5 Å off the site, and DFT the lowest one or two that stayed within 2.4 Å of it and left the other atoms on theirs. Any structure in which whole planes of the film had slid was set aside, even if lower, since these values are for the unfaulted film. The guest may be lower between the atoms, on top of the face, or where a neighbour has filled the site, none of which is sought here, and nor is any barrier.", "known_errors": ["Our check against measurements, mostly quoted ones, had only lone atoms in pure metals, with no halogen and only two on a lattice site. It added the interstitials' zero-point energies. For the deepest H's energy against the enthalpy of solution in the bulk, in 14 cases (H), rev-vdW-DF2 was off by a mean 0.11 eV (24% of their mean size), and by 21% in the changes between them, which met our mark. The first figure is 42% in RPBE, 52% in BEEF-vdW and 23% in r²SCAN+rVV10. For the face's state against the deepest, beside the enthalpy of segregation, in 15 cases (C, S, Si and H), rev-vdW-DF2 was off by a mean 0.29 eV (23% of their mean size), and by 56% in the changes between them, which missed our mark. The first figure is 25% in RPBE, 25% in BEEF-vdW and 30% in r²SCAN+rVV10. Those on a lattice site were off by 0.70 eV (50%) and 0.75 eV (79%), against measurements that we had marked beforehand as weak.", "In random samples, the differences between a case's states and tops moved by a mean 0.01 eV (1% of their mean size) and at most 0.10 eV, in 174 cases, with two more k-points each way in rev-vdW-DF2. Lone atoms' formation energies then moved by a mean 0.01 eV (1% of their mean size) and at most 0.14 eV, in 171 cases. The Bader charges' grid wasn't tested.", "Our DFT code, a second code with its own datasets, differed on the energies between states and tops by a mean 0.02 eV (1% of their mean size) and at most 0.14 eV, in 122 cases, and in r²SCAN+rVV10 by a mean 0.02 eV (1% of their mean size) and at most 0.15 eV, in 122 cases. It didn't repeat the formation energies.", "On lattice sites, a larger slab moved those differences in rev-vdW-DF2 by a mean 0.11 eV (13% of their mean size) and at most 0.53 eV, in 18 cases, and the formation energies by a mean 0.09 eV (5% of their mean size) and at most 0.59 eV, in 20 cases.", "Between the atoms, a larger slab moved those differences in rev-vdW-DF2 by a mean 0.08 eV (4% of their mean size) and at most 0.37 eV, in 9 cases, and the formation energies by a mean 0.05 eV (4% of their mean size) and at most 0.20 eV, in 9 cases.", "With three times the starts, on the same potential, 1 of 119 states and 1 of 15 tops were new or over 0.05 eV lower."], "sites": [{"site_under_the_outermost_atoms_Å": 0.0, "the_guest_lies": "beside or over the vacancy, rather than in it", "formation_energy_eV": {"rev-vdW-DF2": 0.18, "RPBE": 0.57, "BEEF-vdW": 0.2, "r²SCAN+rVV10": 0.04, "range": "0.53 eV, 214% of their mean size", "signs": "agree"}, "energy_over_that_at_3.8_Å_eV": {"rev-vdW-DF2": -1.61, "RPBE": -1.68, "BEEF-vdW": -1.72, "r²SCAN+rVV10": -1.76, "range": "0.15 eV, 9% of their mean size", "signs": "agree"}, "in_rev-vdW-DF2": {"move_off_the_site_Å": 1.57, "height_over_the_clean_face's_outermost_atoms_Å": 0.89, "nearest_neighbours_Å": {"Si": [1.72, 1.72]}, "bader_charge_e": -1.56, "largest_move_of_a_film_atom_Å": 0.47, "it_and_its_neighbours_Å": "O 0.00 0.00 0.89; Si -1.11 0.96 -0.02; Si 1.27 -0.74 -0.01"}}, {"site_under_the_outermost_atoms_Å": 1.9, "the_guest_lies": "beside or over the vacancy, rather than in it", "formation_energy_eV": {"rev-vdW-DF2": 1.68, "RPBE": 2.21, "BEEF-vdW": 1.87, "r²SCAN+rVV10": 1.71, "range": "0.53 eV, 28% of their mean size", "signs": "agree"}, "energy_over_that_at_3.8_Å_eV": {"rev-vdW-DF2": -0.11, "RPBE": -0.03, "BEEF-vdW": -0.05, "r²SCAN+rVV10": -0.09, "range": "0.08 eV, of values near zero", "signs": "too near zero to tell"}, "in_rev-vdW-DF2": {"move_off_the_site_Å": 1.08, "height_over_the_clean_face's_outermost_atoms_Å": -2.06, "nearest_neighbours_Å": {"Si": [1.75, 1.83, 1.89]}, "bader_charge_e": -1.68, "largest_move_of_a_film_atom_Å": 0.34, "it_and_its_neighbours_Å": "O 0.00 0.00 -2.06; Si 1.68 -0.46 -1.87; Si -0.15 0.69 -3.75; Si -0.28 0.54 -0.27"}}, {"site_under_the_outermost_atoms_Å": 3.8, "the_guest_lies": "beside or over the vacancy, rather than in it", "formation_energy_eV": {"rev-vdW-DF2": 1.79, "RPBE": 2.24, "BEEF-vdW": 1.92, "r²SCAN+rVV10": 1.8, "range": "0.45 eV, 23% of their mean size", "signs": "agree"}, "in_rev-vdW-DF2": {"move_off_the_site_Å": 1.13, "height_over_the_clean_face's_outermost_atoms_Å": -2.66, "nearest_neighbours_Å": {"Si": [1.72, 1.72]}, "bader_charge_e": -1.61, "largest_move_of_a_film_atom_Å": 0.27, "it_and_its_neighbours_Å": "O 0.00 0.00 -2.66; Si 0.79 1.11 -1.61; Si -0.79 -1.11 -1.60"}}], "doubts": ["Some of these results are doubtful; see the notes after them."], "notes_on_the_results": {"doubts": ["The state at 1.9 Å isn't the lowest that was found. A structure with the guest over 2.4 Å from the site lies 1.31 eV lower, in rev-vdW-DF2 on the structures' mesh, and such structures weren't sought for themselves."]}, "run_times": ["rev-vdW-DF2 single points on a crystal at several volumes in VASP, 2 runs (2 to 3 atoms): 390 to 432 s each on 16 vCPUs (AMD EPYC).", "RPBE single points on a crystal at several volumes in VASP, 2 runs (2 to 3 atoms): 37 to 76 s each on 16 vCPUs (AMD EPYC).", "BEEF-vdW single points on a crystal at several volumes in VASP, 2 runs (2 to 3 atoms): 399 to 445 s each on 16 vCPUs (AMD EPYC).", "r²SCAN+rVV10 single points on a crystal at several volumes in VASP, 2 runs (2 to 3 atoms): 148 to 214 s each on 16 vCPUs (AMD EPYC).", "a search with the learned potential PET-MAD, 4 runs (72 atoms): 59 to 367 s each on 16 vCPUs (AMD EPYC, Intel Xeon).", "rev-vdW-DF2 relaxation of a slab in VASP, with the learned potential PET-MAD choosing the steps, 8 runs (72 atoms): 379 to 854 s each on 16 vCPUs (AMD EPYC, Intel Xeon).", "rev-vdW-DF2 single point on a slab in VASP, with Bader's charges by critic2, 5 runs (72 atoms): 428 to 772 s each on 16 vCPUs (AMD EPYC, Intel Xeon).", "RPBE, BEEF-vdW and r²SCAN+rVV10 single points on a slab in VASP, 4 runs (72 atoms): 2,186 to 3,657 s each on 16 vCPUs (AMD EPYC, Intel Xeon).", "rev-vdW-DF2 test for spin in VASP, 4 runs (72 atoms): 655 to 1,091 s each on 16 vCPUs (AMD EPYC).", "rev-vdW-DF2 relaxation of a molecule, and its single points in four functionals, in VASP, 2 runs (2 to 3 atoms): 132 to 209 s each on 16 vCPUs (AMD EPYC)."]}